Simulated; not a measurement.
{"formula": "Na2Tl3RuO6", "space_group": "C2/m", "property": "magnetocrystalline anisotropy and orbital moments", "method": {"name": "r²SCAN with spin–orbit coupling, by second variation with a local stand-in for r²SCAN's exchange–correlation kernel in the spins' response", "program": "dft", "known_error": "On 20 ferromagnetic metals in our tests, given their measured structures and orders, it had the measured easy direction for 15 and the anisotropy constant within a factor of two for 10, but another order can reverse its sign."}, "notes": ["These values belong to the calculated collinear order, which may well not be the real one, and another order would have others.", "The finest k-mesh has 2,352 points, with 102 empty bands and a smearing of 0.1 eV.", "An element's sites are numbered as they come in the structure.", "The remaining notes are on the crystal's structure and ground state.", "Without a U, r²SCAN can turn an insulating oxide or halide with moments into a metal.", "The magnetic orders were compared without spin–orbit coupling, which is strong on Ru, and can change which is lowest.", "r²SCAN can give a metal moments that are too large, or that the real one lacks, and can choose the wrong order."], "structure": {"cell": {"a": 5.791, "b": 10.554, "c": 5.976, "beta": 108.79}, "sites": [["Na", "4g", 0, 0.166, 0], ["Tl", "2c", 0, 0, 0.5], ["Tl", "4h", 0, 0.3313, 0.5], ["Ru", "2b", 0, 0.5, 0], ["O", "4i", 0.3033, 0, 0.2174], ["O", "8j", 0.2111, 0.3732, 0.1964]], "relaxed_in": "r²SCAN", "starting_structure": "a calculated one from the Alexandria database"}, "values": {"anisotropy_constant_MJ_per_m3": null}, "ground_state": {"method": "r²SCAN", "program": "dft", "energy_above_hull_meV_per_atom": 85, "magnetic_order": "ferromagnetic"}, "notes_on_the_results": {"notes": ["None of the figures below is given as a value, since it is an oxide or a halide that comes out as a metal, which is often false and then spoils the anisotropy.", "Spin–orbit coupling is added to the collinear state by second variation. In r²SCAN the spin moments within atomic spheres are Tl1 −0.04, Ru 0.98 μB. The net spin moment gives μ₀M = 0.09 T.", "The easiest direction comes out as b. Spins along [1 0 0.13] cost 0.48 meV per magnetic atom more, and along [0.20 0 1], the hardest, 0.51. The barrier between the first two is K = 0.44 MJ/m³, to within about 0.03 from the k-points and their smearing.", "Orbital moments within atomic spheres, in second variation, with the spins along b and then along [1 0 0.13], and positive where parallel to the atom's spin: Tl1 0.002 and 0.001; Ru −0.031 and −0.020; O1 0.004 and −0.003 μB."]}, "run_times": {"this_property": ["r²SCAN single point with force-theorem magnetic anisotropy, 2 runs (12 atoms, 294 k-points, spin-polarised): 67 s and 16 min (2,352-point k-mesh for the non-self-consistent bands) on 16 vCPUs (Intel Xeon).", "pymatgen, Ewald sums of magnetic dipoles: 2 s on 4 vCPUs (AMD EPYC).", "Together these used 4.5 vCPU-hours."]}}